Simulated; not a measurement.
{"formula": "GaTe", "space_group": "C2/m", "property": "spin–orbit splittings at the band edges", "method": {"name": "r²SCAN with spin–orbit coupling", "program": "dft", "known_error": "In our tests on 11 semiconductors with no atom heavier than tellurium, r²SCAN's split-off energies were typically 5% under the measured ones (in Carrier and Wei, arXiv:cond-mat/0403409), while its gaps are usually too narrow, and its spin splittings have had only one test against measurement (Sakano et al., arXiv:1205.3005)."}, "notes": ["The bands, and so the gap, were made self-consistent with spin–orbit coupling, with no atom moved.", "The crystal has an inversion, which with time reversal keeps every level twofold, so no band's spins are split.", "Coordinates of k are in the reciprocal axes of the conventional cell.", "The remaining notes are on the crystal's structure and ground state.", "A crystal with this formula and space group has been made, but this one began from another, predicted structure, and needn't have the same arrangement of atoms.", "Without spin–orbit coupling, a narrow gap in r²SCAN+rVV10 of a compound of Sb, Te, Hg or Tl can be too wide as well as too narrow."], "values": {"r²SCAN_gap_without_the_coupling_eV": 0.64, "r²SCAN_gap_with_the_coupling_eV": 0.59, "valence_top_at": "zone-boundary point k = (1, 0, −0.5)", "conduction_bottom_at": "near k = (0.17, 0, 0.38)", "valence_spin_splitting_meV": 0, "valence_spin_splitting_coefficient_α_eV_Å": 0, "conduction_spin_splitting_meV": 0, "conduction_spin_splitting_coefficient_α_eV_Å": 0}, "measured": ["Measured on GaTe (layered, C2/m): band gap 1.8 eV (0 K).", "Measured on GaTe (layered, C2/m): band gap 1.66 eV (300 K)."], "structure": {"cell": {"a": 10.175, "b": 4.069, "c": 6.975, "beta": 114.9}, "sites": [["Ga", "4i", 0.129, 0, 0.047], ["Te", "4i", 0.2108, 0, 0.7238]], "relaxed_in": "r²SCAN+rVV10", "starting_structure": "a calculated one from the Alexandria database"}, "ground_state": {"method": "r²SCAN+rVV10", "program": "dft", "energy_above_hull_meV_per_atom": 89, "magnetic_order": "none"}, "notes_on_the_results": {"notes": ["Without the coupling, neither edge is a threefold level that lies clear of the other bands, so no split-off energy is given.", "The remaining notes are on the crystal's structure and ground state.", "The crystal lies 89 meV per atom above another structure of this formula, a measured one (COD 2107252) in space group C2/m too but with its atoms arranged differently."]}, "run_times": {"this_property": ["r²SCAN single point, 2 runs (4 atoms): 6 s (72 k-points) and 11 s (288 k-points) on 4 vCPUs (AMD EPYC).", "r²SCAN single point with band energies, 4 runs (4 atoms, 200 k-points): from 8 s (bands at 19 k-points) to 14 s (bands at 239 k-points) on 4 vCPUs (AMD EPYC), summing to 40 s.", "r²SCAN+SOC single point with band energies (4 atoms, 108 k-points, with a search for the band edges over many further k-points): 7 s on 16 vCPUs (AMD EPYC).", "Together these used 5.7 vCPU-minutes."]}}